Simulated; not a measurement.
{"formula": "CaCoTeO5", "space_group": "C2/c", "property": "effective masses", "method": {"name": "r²SCAN+U without spin–orbit coupling or phonons, as the bare bands' conductivity masses, averaged over each edge's carriers at 300 K", "program": "The DFT code and BoltzTraP2 26.3.1"}, "notes": ["A carrier's mass is the harmonic mean over directions.", "The distance to the next band is the least at one k-point, among the states within 0.1 eV of the edge.", "The moments are held in their order, which a real crystal may have lost at 300 K. Another order, even of nearly the same energy, can halve or double a heavy mass.", "Values are capped at 50 mₑ. A heavier mass is only rough, and the interpolation's noise can make it far too light.", "These masses can depend strongly on the U, and with the same U two codes differed by a quarter in one of our tests. Real carriers in such a crystal may hop as small polarons, which are left out.", "The remaining notes are on the crystal's structure and ground state.", "In our tests on oxides, the gap in r²SCAN with a U missed measured ones by 0.5 eV on average, and was about as often too wide as too narrow.", "r²SCAN+U can choose the wrong magnetic order, or give one to a crystal that really has none."], "caution": "Some of these results are doubtful; see the notes after them.", "structure": {"cell": {"a": 6.667, "b": 9.292, "c": 7.41, "beta": 114.43}, "sites": [["Ca", "4e", 0, 0.33, 0.25], ["Co", "4e", 0, 0.6884, 0.25], ["Te", "4a", 0, 0, 0], ["O", "4e", 0, 0.0708, 0.25], ["O", "8f", 0.097, 0.193, 0.5868], ["O", "8f", 0.198, 0.4559, 0.9195]], "relaxed_in": "r²SCAN+U (U = 2.3 eV on Co)", "starting_structure": "a calculated one from the Alexandria database"}, "values": {"electron_mass_mₑ": 0.5, "electron_masses_by_direction_mₑ": {"at 15° from a": 0.47, "along b": 0.5, "at 15° from the normal to the ab plane": 0.52}, "electron_density_of_states_mass_mₑ": 0.48, "effective_density_of_conduction_states_at_300_K_per_cm3": 8.4e+18, "distance_to_the_next_conduction_band_of_its_spin_eV": 1.17, "hole_mass_mₑ": 22, "hole_masses_by_direction_mₑ": {"at 9° from the normal to the bc plane": 14, "along b": 23, "at 9° from c": "over 50"}, "hole_density_of_states_mass_mₑ": 17, "effective_density_of_valence_states_at_300_K_per_cm3": 1.7e+21, "distance_to_the_next_valence_band_of_its_spin_eV": 0.0}, "ground_state": {"method": "r²SCAN+U", "program": "dft", "energy_above_hull_meV_per_atom": 16, "magnetic_order": "antiferromagnetic"}, "notes_on_the_results": {"notes": ["Holes: 13.6 mₑ at 9° from the normal to the bc plane, 23.0 along b and 54 at 9° from c, with a harmonic mean of 22.1. Their density-of-states mass, with all bands and valleys, is 16.8 mₑ. At the edge's own wavevector, the next band of its spin lies 0.07 eV lower. Among the states within 0.1 eV of the edge, that vertical distance falls to zero.", "The magnetic cell is twice as large as the crystal's primitive cell. That folds the bands, so the next band can be the same one, brought from another wavevector."], "on_the_method": {"known_error": "We have no test on magnets or on bands as narrow as its holes', whose masses depend strongly on the functional and the U, and whose real carriers often hop as small polarons."}}, "run_times": {"this_property": ["r²SCAN+U single point with band energies, 6 runs (32 atoms, 96 k-points, spin-polarised): from 31 s (bands at 1 k-point) to 2.5 min (bands at 320 k-points) on 16 vCPUs (AMD EPYC), summing to 9.3 min.", "BoltzTraP2, band interpolation and Boltzmann transport (32 atoms, 10 bands, 383 irreducible k-points): 5 s on 4 vCPUs (AMD EPYC).", "Together these used 2.5 vCPU-hours."]}}